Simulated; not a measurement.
{"formula": "AgAsSeO6", "space_group": "P312", "property": "lattice thermal conductivity", "of": {"temperature_K": 300}, "method": {"name": "the phonons' Boltzmann equation with three-phonon, four-phonon and isotope scattering, and wave-like tunnelling between branches, on forces from r²SCAN", "program": "The DFT code, phono3py 4.13 and FourPhonon 1.3, with our own scripts for the force constants", "known_error": "In our test of r²SCAN near 300 K on 44 crystals that are bonded in three dimensions, it lay typically 13% above single crystals' measured values and 50% above polycrystals', and one in ten was off by a factor of 2."}, "notes": ["The crystal is taken as perfectly ordered, and any mixing of its elements on one kind of site, as in a solid solution, would usually lower the conductivity, and greatly if their masses differ widely.", "The conductivity is a mean over directions, for the perfect lattice as it is at 0 K, whether or not that survives to this temperature.", "The force constants were fitted to the forces in 158 randomly displaced supercells, with Born charges found by perturbation theory with r²SCAN.", "The strongest bonds set the cubic forces' share, which says little of a loosely held atom.", "The carriers' medians are weighted by the heat that each mode carries, and that of the free path needn't be the product of the other two. These medians follow whichever modes still carry the heat, so more scattering can raise them.", "The carriers' speed along a direction is only its part that way, and the figures that name no direction are of the mean.", "Branches are counted from the lowest at each wavevector.", "The phonons' mesh has 1,089 wavevectors, and a listed mode's share of the heat is that of all its equivalent wavevectors together. The modes nearest Γ also stand for the longer waves that the mesh misses, so their shares, and those of the lowest frequencies, depend on the mesh.", "Tunnelling between branches is in the conductivity, and is left out of the shares of the heat and of the medians.", "Wavevectors q are in the reciprocal axes of the conventional cell.", "The remaining notes are on the crystal's structure and ground state.", "r²SCAN puts Cu's and Ag's filled d levels too high, so such a compound's gap is typically 0.8 to 1.5 eV too narrow, and can close."], "caution": "Some of these results are doubtful; see the notes after them.", "structure": {"cell": {"a": 4.823, "c": 5.36}, "sites": [["Ag", "1a", 0, 0, 0], ["As", "1d", "1/3", "2/3", 0.5], ["Se", "1f", "2/3", "1/3", 0.5], ["O", "6l", 0.38, 0.0044, 0.3081]], "relaxed_in": "r²SCAN", "starting_structure": "a calculated one from the Alexandria database"}, "values": {"conductivity_W_per_m_K": 5.9, "conductivity_by_axis_W_per_m_K": {"a": 8.2, "b": 8.2, "c": 1.3}, "isotopically_pure_conductivity_W_per_m_K": 6.0, "conductivity_in_100_nm_grains_W_per_m_K": 5.1, "conductivity_by_axis_within_one_100_nm_grain_W_per_m_K": {"a": 7.2, "b": 7.2, "c": 1.0}, "frequency_below_which_heat_is_carried_in_100_nm_grains_cm-1": {"50%": 188, "90%": 398}, "percent_of_heat_by_the_lowest_three_branches_in_100_nm_grains": 24, "lattice_thermal_diffusivity_mm2_per_s": 2.4, "isochoric_heat_capacity_MJ_per_m3_K": 2.46, "heat_carriers": {"median_free_path_nm": 9.1, "median_speed_km_per_s": 2.9, "median_lifetime_ps": 2.6, "percent_of_heat_capacity_that_carries_half_the_heat": 5.2}, "heat_carriers_along_the_best_direction": {"median_speed_km_per_s": 2.5, "median_lifetime_ps": 2.6, "percent_of_heat_capacity_that_carries_half_the_heat": 3.3}, "heat_carriers_along_the_worst_direction": {"median_speed_km_per_s": 1.9, "median_lifetime_ps": 5.0, "percent_of_heat_capacity_that_carries_half_the_heat": 0.3}, "frequency_below_which_heat_is_carried_cm-1": {"50%": 172, "90%": 383}, "percent_of_heat_by_frequency_cm-1": {"0 to 100": 33, "100 to 200": 25, "200 to 300": 19, "300 to 400": 15, "400 to 500": 4, "500 to 600": 3, "over 600": 2}, "percent_of_heat_by_branch": {"1": 5, "2": 9, "3": 15, "4": 5, "5": 7, "6": 11, "7 to 27": 48}, "modes_that_carry_the_most_heat": [{"branch": 2, "at": "q = (1/11, 0, 0)", "equivalent_wavevectors": 6, "frequency_cm-1": 26, "speed_km_per_s": 3.4, "lifetime_ps": 40, "percent_of_heat": 3.0}, {"branch": 3, "at": "q = (1/11, 0, 0)", "equivalent_wavevectors": 6, "frequency_cm-1": 48, "speed_km_per_s": 5.5, "lifetime_ps": 14, "percent_of_heat": 2.7}, {"branch": 3, "at": "q = (1/11, 0, 1/9)", "equivalent_wavevectors": 12, "frequency_cm-1": 50, "speed_km_per_s": 5.0, "lifetime_ps": 7.4, "percent_of_heat": 2.2}, {"branch": 2, "at": "q = (1/11, 0, 1/9)", "equivalent_wavevectors": 12, "frequency_cm-1": 28, "speed_km_per_s": 3.1, "lifetime_ps": 16, "percent_of_heat": 1.9}, {"branch": 1, "at": "q = (1/11, 0, 1/9)", "equivalent_wavevectors": 12, "frequency_cm-1": 26, "speed_km_per_s": 2.7, "lifetime_ps": 17, "percent_of_heat": 1.4}, {"branch": 3, "at": "q = (0, 0, 1/9)", "equivalent_wavevectors": 2, "frequency_cm-1": 27, "speed_km_per_s": 3.8, "lifetime_ps": 30, "percent_of_heat": 1.0}, {"branch": 6, "at": "q = (2/11, 1/11, 0)", "equivalent_wavevectors": 12, "frequency_cm-1": 150, "speed_km_per_s": 6.3, "lifetime_ps": 2.3, "percent_of_heat": 0.8}, {"branch": 19, "at": "q = (1/11, 0, 1/9)", "equivalent_wavevectors": 12, "frequency_cm-1": 582, "speed_km_per_s": 13, "lifetime_ps": 0.9, "percent_of_heat": 0.7}], "heat_capacity_weighted_anharmonic_linewidth_percent_of_frequency": 1.5, "cubic_forces_at_classical_thermal_displacements_percent_of_harmonic": 11, "four_phonon_percent_of_heat_carrying_phonons_scattering": 11, "tunnelling_percent_of_conductivity": 4}, "ground_state": {"method": "r²SCAN", "program": "dft", "energy_above_hull_meV_per_atom": 42, "magnetic_order": "none"}, "notes_on_the_results": {"notes": ["The conductivity would be 15% higher without four-phonon scattering, and 2% lower in the relaxation-time approximation.", "Our own correction for the longest sound waves, which phono3py's mesh samples poorly, gives 5% of the conductivity.", "The grains' walls are taken to scatter every phonon. The conductivity in grains includes 0.22 W/(m K) of tunnelling, which was calculated again with the walls' scattering added to the modes' widths. The values by axis within one grain include tunnelling.", "Tunnelling isn't calculated again for the mean values without four-phonon scattering and with one isotope of each element, but is held at 0.21 W/(m K).", "By the fitted force constants, the lowest optical mode at Γ is 78 cm⁻¹, moving the atoms mostly perpendicular to c, with 70% of its kinetic energy on Ag and 12% on O; and the lowest mode of the waves that double the cell, at A, is 37 cm⁻¹, moving the atoms mostly perpendicular to c, with 38% of its kinetic energy on O, 31% on Se and 30% on As. Under 40 cm⁻¹ the fit can be off by tens of cm⁻¹, and can hide a weak instability. A mode can be low because its atoms are heavy, so these shares needn't show which atom is held most loosely.", "A separate calculation of its harmonic spectrum, by frozen waves, found no imaginary mode at its own wavevectors."]}, "run_times": {"this_property": ["Drawing of randomly displaced supercells: 2 s on 4 vCPUs (AMD EPYC).", "r²SCAN single point, 76 runs: from 7 s (45 atoms, 12 k-points) to 24 s (45 atoms, 50 k-points) on 16 vCPUs, summing to 13 min.", "r²SCAN single point, 86 runs: from 10 s (27 atoms, 24 k-points) to 31 s (36 atoms, 18 k-points) on 4 vCPUs (AMD EPYC), summing to 28 min.", "r²SCAN DFPT permittivity and Born charges with their ground state (9 atoms, 294 k-points, further k-points of its own for the field's response): 24 s on 16 vCPUs (AMD EPYC).", "phono3py and FourPhonon, phonon Boltzmann transport with three-phonon scattering and randomly sampled four-phonon processes, after a fit of force constants to given forces (9 atoms, 1,089 three-phonon q-points): 5.0 min on 16 vCPUs (AMD EPYC).", "Together these used 6.7 vCPU-hours."]}}